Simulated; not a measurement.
{"formula": "In5Sn2Bi5", "space_group": "C2/m", "property": "Mössbauer parameters", "of": {"nucleus": "119Sn"}, "method": {"name": "r²SCAN+rVV10", "program": "dft", "known_error": "In our tests its isomer shifts missed 27 measured ones by 0.12 mm/s on average, and its splittings were typically a quarter off, and too large for tin(II)."}, "notes": ["The parameters are for atoms at rest. Velocities are for the γ ray of 23.87 keV. The splitting has the sign of eQVzz, for the excited level's tabulated quadrupole moment Q of −132 mb (Stone, IAEA, INDC(NDS)-0833, 2021).", "The isomer shift is against CaSnO₃ or SnO₂, from the density at the nucleus by a straight line that is fitted to the measured shifts of 27 sites. How well it ranks similar crystals hasn't been tested.", "Spin–orbit coupling is left out, which can move the gradients at and beside In, Sn and Bi. In our tests it moved some heavy elements' by next to nothing, and Bi's in Bi₂Se₃ by over half."], "caution": "The crystal's structure or ground state is in some doubt; see the notes after the results.", "structure": {"cell": {"a": 11.89, "b": 5.439, "c": 11.631, "beta": 113.09}, "sites": [["In", "2a", 0, 0, 0], ["In", "4i", 0.221, 0, 0.5503], ["In", "4i", 0.2405, 0, 0.2593], ["Sn", "4i", 0.464, 0, 0.7963], ["Bi", "2d", 0, 0.5, 0.5], ["Bi", "4i", 0.028, 0, 0.6965], ["Bi", "4i", 0.2972, 0, 0.9499]], "relaxed_in": "r²SCAN+rVV10", "starting_structure": "a calculated one from the Alexandria database"}, "values": {"sites": {"Sn": {"isomer_shift_mm_per_s": 2.76, "quadrupole_splitting_mm_per_s": 0.37, "Vzz_1e21_V_per_m2": -4.2, "asymmetry": 0.58, "Vzz_axis": "along its bonds to Bi and In"}}}, "ground_state": {"method": "r²SCAN+rVV10", "program": "dft", "energy_above_hull_meV_per_atom": 120, "magnetic_order": "none"}, "notes_on_the_results": {"notes": ["At Sn, a coarser mesh of k-points changes the quadrupole splitting by 0.04 mm/s.", "By Löwdin's projections, Sn's valence shell holds 1.63 s and 2.34 p electrons, of which the p orbital along the axis of Vzz holds 0.82 electrons, and the two across it 0.76 each on average. These counts move charge from anions to cations, so they compare only between sites with like neighbours, and to about 0.03 electron. In our tests an imbalance of under 0.2 electron followed the gradient poorly. In a few test crystals an s electron was worth about +3.6 mm/s of shift, and a p electron −0.4.", "The remaining notes are on the crystal's structure and ground state.", "Started from a learned potential's guess instead, DFT relaxes the crystal into another form, with space group C2/m and 29.80 Å³ per atom, which is 14 meV per atom lower, and which the energy above the hull doesn't count."]}, "run_times": {"this_property": ["r²SCAN+rVV10 single point with electric field gradients, 2 runs (12 atoms): 16 s (288 k-points) and 25 s (576 k-points) on 16 vCPUs (AMD EPYC).", "r²SCAN+rVV10 single point (12 atoms, 288 k-points): 26 s on 16 vCPUs (AMD EPYC).", "Together these used 18 vCPU-minutes."]}}